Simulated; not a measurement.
{"formula": "K3Bi2NpTe6", "space_group": "C2/m", "property": "magnetic ground state among collinear orders", "method": {"name": "r²SCAN+rVV10", "program": "dft", "known_error": "On compounds of Ce, Yb and the actinides in our tests, it told rightly whether a magnet has a net moment or is an antiferromagnet in 29 of 41, and gave moments to 30 of 43 that have no magnetic order."}, "notes": ["The moments are spins alone, and a site's is that within a sphere whose radius is about 0.4 of its atom's shortest bond.", "The values with spin–orbit coupling rest on a further run, with no atom moved and the spins started along c. All the others leave it out. A small change in an actinide's spin doesn't show that the coupling matters little.", "A partly filled 5f shell has several states in r²SCAN, and a calculation can end in one that is up to 0.1 eV per atom above the lowest, with another gap and another ranking of the magnetic orders.", "The moments on neptunium are the spins alone, without the orbital moment, which opposes the spin and is usually as large or larger. The real moments on neptunium, and their order, may be quite different, or they may vanish.", "The ground state's band edges weren't searched for again with spin–orbit coupling, so its gap with that may be too wide. The ground state's two gaps alone don't show whether spin–orbit coupling has inverted the bands.", "With moments on an open 5f shell, the gap in r²SCAN+rVV10 was typically one to two thirds of HSE06's in our tests, both without spin–orbit coupling, which may narrow them.", "With spin–orbit coupling a gap in r²SCAN+rVV10 is usually too narrow, unless the bands are inverted, so it needn't be nearer the real one than the gap without."], "caution": "Some of these results are doubtful; see the notes after them.", "values": {"magnetic_order": "antiferromagnetic", "kind_of_order_is_decided_in_this_method": true, "net_moment_μB_per_formula_unit": 0.0, "site_moments_μB": {"Np": [3.85, -3.85]}, "with_spin_orbit": {"sizes_of_spin_moments_μB": {"Np": 3.71}}, "without_it_on_the_same_k_points": {"sizes_of_spin_moments_μB": {"Np": 3.85}}, "list_of_orders": [{"order": "the ground state's order (spins opposed in 2/3 of the Np–Np pairs at 7.88 Å and all at 8.57 Å)", "energy_meV_per_magnetic_atom": -0.6}, {"order": "spins opposed in 2/3 of the Np–Np pairs at 7.88 Å and none at 8.57 Å", "energy_meV_per_magnetic_atom": -0.6}, {"order": "parallel spins", "energy_meV_per_magnetic_atom": 0}, {"order": "spins opposed in none of the Np–Np pairs at 7.88 Å and all at 8.57 Å", "energy_meV_per_magnetic_atom": 0.0}]}, "structure": {"cell": {"a": 7.882, "b": 13.651, "c": 8.569, "beta": 107.86}, "sites": [["K", "2a", 0, 0, 0], ["K", "4g", 0, 0.3331, 0], ["Bi", "4h", 0, 0.1667, 0.5], ["Np", "2d", 0, 0.5, 0.5], ["Te", "4i", 0.2366, 0, 0.7163], ["Te", "8j", 0.2398, 0.3322, 0.716]], "relaxed_in": "r²SCAN+rVV10", "starting_structure": "a calculated one from the Alexandria database"}, "ground_state": {"method": "r²SCAN+rVV10", "program": "dft", "energy_above_hull_meV_per_atom": 5}, "notes_on_the_results": {"notes": ["By their coarse meshes of k-points, the list's energies can be several meV off.", "Spins are opposed in 2/3 of the Np–Np pairs at 7.88 Å and in all at 8.57 Å. The spins form alternating (1 1 −1) layers, 6.0 Å apart. With its spins parallel, the net moment is 4.00 μB per formula unit, which counts the spin outside the spheres too. The spins lie 7.9 Å or more apart and hardly couple, so they would be paramagnetic at all but the lowest temperatures.", "This is the lowest state found from six collinear starts. The list's distances and energies, per Np, are from rougher runs with fewer k-points, on the structure relaxed from parallel spins. With the full k-points, and relaxed only where that promised a gain, this state lies 0.5 meV per Np below parallel spins. Relaxing this order promised next to no gain, so its structure is the one to which the parallel start relaxed."]}}